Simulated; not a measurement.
{"formula": "C12H23N2P", "space_group": "Cmc2_1", "property": "electric field gradients and quadrupole couplings", "method": {"name": "r²SCAN+rVV10", "program": "dft", "known_error": "In our tests on 74 crystals, 83 quadrupole couplings of various elements lay typically 10% from the measured ones, and within 25% four times in five, though small ones can be far off."}, "notes": ["The gradients are for atoms at rest. Vzz is the tensor's principal value of largest size. A coupling is the size of eQVzz/h, for the isotope's tabulated quadrupole moment Q (Stone, IAEA, INDC(NDS)-0833, 2021). A site's number counts its element's sites in the structure's order.", "Our tests had no ²H, and no ¹⁴N in a molecule. Where water or a CH₃, NH₃ or NH₄ group turns, a measured coupling is an average, and can be far smaller.", "The remaining notes are on the crystal's structure and ground state.", "In a crystal of molecules, the gap in r²SCAN+rVV10 was typically 35 to 45% narrower than by G₀W₀ in our tests."], "values": {"sites": {"C1": {"Vzz_1e21_V_per_m2": -4.0, "asymmetry": 0.11}, "C2": {"Vzz_1e21_V_per_m2": 1.57, "asymmetry": 0.4}, "C3": {"Vzz_1e21_V_per_m2": 3.45, "asymmetry": 0.75}, "C4": {"Vzz_1e21_V_per_m2": 0.86, "asymmetry": 0.28}, "C5": {"Vzz_1e21_V_per_m2": 0.38, "asymmetry": 0.52}, "C6": {"Vzz_1e21_V_per_m2": 0.73, "asymmetry": 0.17}, "C7": {"Vzz_1e21_V_per_m2": 0.75, "asymmetry": 0.26}, "C8": {"Vzz_1e21_V_per_m2": 0.76, "asymmetry": 0.21}, "H1": {"Vzz_1e21_V_per_m2": 2.87, "asymmetry": 0.13, "isotope": "2H", "quadrupole_coupling_size_MHz": 0.198, "highest_NQR_line_MHz": 0.155}, "H2": {"Vzz_1e21_V_per_m2": 2.84, "asymmetry": 0.04, "isotope": "2H", "quadrupole_coupling_size_MHz": 0.196, "highest_NQR_line_MHz": 0.149}, "H3": {"Vzz_1e21_V_per_m2": 3.04, "asymmetry": 0.18, "isotope": "2H", "quadrupole_coupling_size_MHz": 0.21, "highest_NQR_line_MHz": 0.167}, "H4": {"Vzz_1e21_V_per_m2": 2.79, "asymmetry": 0.03, "isotope": "2H", "quadrupole_coupling_size_MHz": 0.193, "highest_NQR_line_MHz": 0.146}, "H5": {"Vzz_1e21_V_per_m2": 2.85, "asymmetry": 0.03, "isotope": "2H", "quadrupole_coupling_size_MHz": 0.197, "highest_NQR_line_MHz": 0.149}, "H6": {"Vzz_1e21_V_per_m2": 2.79, "asymmetry": 0.03, "isotope": "2H", "quadrupole_coupling_size_MHz": 0.193, "highest_NQR_line_MHz": 0.146}, "H7": {"Vzz_1e21_V_per_m2": 2.75, "asymmetry": 0.03, "isotope": "2H", "quadrupole_coupling_size_MHz": 0.19, "highest_NQR_line_MHz": 0.144}, "H8": {"Vzz_1e21_V_per_m2": 2.79, "asymmetry": 0.03, "isotope": "2H", "quadrupole_coupling_size_MHz": 0.193, "highest_NQR_line_MHz": 0.146}, "H9": {"Vzz_1e21_V_per_m2": 2.83, "asymmetry": 0.03, "isotope": "2H", "quadrupole_coupling_size_MHz": 0.195, "highest_NQR_line_MHz": 0.148}, "H10": {"Vzz_1e21_V_per_m2": 2.75, "asymmetry": 0.03, "isotope": "2H", "quadrupole_coupling_size_MHz": 0.19, "highest_NQR_line_MHz": 0.144}, "H11": {"Vzz_1e21_V_per_m2": 2.78, "asymmetry": 0.02, "isotope": "2H", "quadrupole_coupling_size_MHz": 0.192, "highest_NQR_line_MHz": 0.145}, "H12": {"Vzz_1e21_V_per_m2": 2.78, "asymmetry": 0.02, "isotope": "2H", "quadrupole_coupling_size_MHz": 0.192, "highest_NQR_line_MHz": 0.145}, "H13": {"Vzz_1e21_V_per_m2": 2.71, "asymmetry": 0.03, "isotope": "2H", "quadrupole_coupling_size_MHz": 0.187, "highest_NQR_line_MHz": 0.142}, "P": {"Vzz_1e21_V_per_m2": -14.9, "asymmetry": 0.68}, "N1": {"Vzz_1e21_V_per_m2": -6.23, "asymmetry": 0.7, "Vzz_axis": "towards a neighbouring C", "isotope": "14N", "quadrupole_coupling_size_MHz": 3.08, "highest_NQR_line_MHz": 2.85}, "N2": {"Vzz_1e21_V_per_m2": -6.73, "asymmetry": 0.34, "Vzz_axis": "along a", "isotope": "14N", "quadrupole_coupling_size_MHz": 3.33, "highest_NQR_line_MHz": 2.78}}}, "structure": {"cell": {"a": 10.674, "b": 12.198, "c": 10.099}, "sites": [["C", "4a", 0, 0.021, 0], ["C", "4a", 0, 0.057, 0.3997], ["C", "4a", 0, 0.168, 0.4222], ["C", "4a", 0, 0.2143, 0.5588], ["C", "8b", 0.1469, 0.4088, 0.2294], ["C", "8b", 0.1601, 0.3537, 0.0942], ["C", "8b", 0.1606, 0.4669, 0.713], ["C", "8b", 0.2511, 0.367, 0.3214], ["H", "4a", 0, 0.027, 0.2988], ["H", "4a", 0, 0.1487, 0.6317], ["H", "4a", 0, 0.1996, 0.2279], ["H", "8b", 0.0823, 0.2658, 0.5746], ["H", "8b", 0.0918, 0.3849, 0.0235], ["H", "8b", 0.098, 0.4362, 0.6361], ["H", "8b", 0.151, 0.2646, 0.0991], ["H", "8b", 0.1417, 0.4228, 0.8051], ["H", "8b", 0.158, 0.1143, 0.777], ["H", "8b", 0.2531, 0.3726, 0.054], ["H", "8b", 0.2458, 0.2783, 0.3357], ["H", "8b", 0.2478, 0.4066, 0.4184], ["H", "8b", 0.2568, 0.4477, 0.6829], ["P", "4a", 0, 0.3796, 0.3264], ["N", "4a", 0, 0.09, 0.0798], ["N", "4a", 0, 0.2378, 0.3181]], "relaxed_in": "r²SCAN+rVV10", "starting_structure": "a measured one from the Crystallography Open Database"}, "ground_state": {"method": "r²SCAN+rVV10", "program": "dft", "energy_above_hull_meV_per_atom": 119, "magnetic_order": "none"}, "notes_on_the_results": {"notes": ["By Löwdin's projections, N1's p orbital along the axis of Vzz holds 1.47 electrons, and the two across it 1.18 each on average; N2's p orbital along the axis of Vzz holds 1.63 electrons, and the two across it 1.29 each on average. These counts move charge from anions to cations, so they compare only between sites with like neighbours, and to about 0.03 electron. In our tests such counts followed large changes of a gradient, but not always those of about 10%.", "The remaining notes are on the crystal's structure and ground state.", "Its volume ends 7% smaller than in the measured structure from which it began. The calculation leaves out thermal and zero-point expansion."]}, "run_times": {"this_property": ["r²SCAN+rVV10 single point with electric field gradients (76 atoms, 60 k-points): 20 s on 16 vCPUs (AMD EPYC).", "r²SCAN+rVV10 single point (76 atoms, 60 k-points): 41 s on 16 vCPUs (AMD EPYC).", "Together these used 16 vCPU-minutes."]}}